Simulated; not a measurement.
{"formula": "Cs3SbS4", "space_group": "Pnma", "property": "orbital make-up of the electronic states", "method": {"name": "r²SCAN+rVV10, with Löwdin's projections of the states", "program": "our DFT code", "known_error": "In our tests on 61 crystals, our DFT code and VASP agreed within 0.05 eV on a centre and 1 point on a share nine times in ten, but another choice of orbitals often changes a share by 10 to 60% of itself, and typically moves a centre by 0.1 eV, or by 0.3 for an early metal's d and 0.7 for a metal's p."}, "notes": ["Our DFT code projects the states on free atoms' orbitals, made orthogonal by Löwdin's method, and our own script averages over energy, so counts and shares are approximate.", "A shell's centre is the mean energy of the middle 80% of its filled states, over all its element's atoms, and its marks are the means around their 10% and 90% points. Its count includes its share of the bonds, so a formally empty shell has one too.", "Energies are from the valence-band top, and states are counted down to −17 eV. A shell may have gaps between its marks, so its centre is a mean and needn't be a level. Weight in a distant band can pull a mark far out, and the centre too.", "The shares of the highest filled and the lowest empty state are means over any states that are degenerate with them. Those within 0.3 eV can differ, since a flatter band nearby can outweigh that state.", "The rest of the states lies in shells that aren't named, such as most elements' outer s, or in no orbital, as between the atoms. Most metals' empty p shells aren't projected on, so their neighbours' counts and shares take in part of that weight.", "The empty d shell of Cs isn't projected on, so the other atoms' shares take in part of that weight.", "These states are calculated without spin–orbit coupling, which would split Cs 5p and Sb 5p.", "The remaining notes are on the crystal's structure and ground state.", "The gap in r²SCAN+rVV10 is typically 20 to 30% too narrow, by our tests."], "caution": "The crystal's structure or ground state is in some doubt; see the notes after the results.", "values": {"filled_shells": {"Cs 5p": {"electrons_per_atom": 6.0, "centre_eV": -7.29, "lower_mark_eV": -7.8, "upper_mark_eV": -6.9}, "Sb 5s": {"electrons_per_atom": 1.3, "centre_eV": -10.08, "lower_mark_eV": -13.2, "upper_mark_eV": -6.5}, "Sb 5p": {"electrons_per_atom": 2.5, "centre_eV": null, "lower_mark_eV": null, "upper_mark_eV": -2.9}, "S 3p": {"electrons_per_atom": 4.9, "centre_eV": -1.0, "lower_mark_eV": -3.8, "upper_mark_eV": -0.1}}, "shares_within_0.3_eV_of_the_valence_band_top_percent": {"S 3p": 96, "the rest": 4}, "shares_within_0.3_eV_of_the_conduction_band_bottom_percent": {"S 3p": 55, "Sb 5s": 26, "Sb 5p": 1, "the rest": 18}, "shares_of_the_highest_filled_state_percent": {"S 3p": 98, "the rest": 2}, "shares_of_the_lowest_empty_state_percent": {"S 3p": 46, "Sb 5s": 20, "the rest": 34}}, "structure": {"cell": {"a": 9.886, "b": 11.59, "c": 9.983}, "sites": [["Cs", "4c", 0.1503, 0.25, 0.0889], ["Cs", "8d", 0.0461, 0.5403, 0.2973], ["Sb", "4c", 0.2253, 0.25, 0.5208], ["S", "4c", 0.0081, 0.25, 0.4247], ["S", "4c", 0.2026, 0.25, 0.7541], ["S", "8d", 0.1606, 0.5823, 0.9572]], "relaxed_in": "r²SCAN+rVV10", "starting_structure": "a measured one from the Crystallography Open Database"}, "ground_state": {"method": "r²SCAN+rVV10", "program": "our DFT code", "energy_above_hull_meV_per_atom": 0, "magnetic_order": "none"}, "notes_on_the_results": {"notes": ["Part of Sb 5p lies far down, among the s bands, which pull its lower mark down to −11.4 eV, and can pull its centre too, which comes out at −5.32 eV, so neither is given as a value.", "The highest energy at which Cs 5p holds most of the states is −6.93 eV, and the next band begins 0.15 eV above that.", "The remaining notes are on the crystal's structure and ground state.", "Learned potentials relaxed some other structures of this formula and put them higher, and DFT didn't calculate them, so one may still be lower."]}, "run_times": {"this_property": ["Our DFT code, r²SCAN+rVV10 single point with density of states (32 atoms, 3×3×3 k-mesh, 180-point k-mesh for the density of states): 2.0 min on 16 vCPUs (AMD EPYC)."]}}